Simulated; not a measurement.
{"formula": "C14H6F8Si", "space_group": "C2/c", "property": "Bader charges", "method": {"name": "r²SCAN+rVV10, with Bader's analysis of the density", "program": "our DFT code", "known_error": "In our tests on over 100 crystals, our DFT code's and VASP's mean charges of an element differed by 0.01 e in the median, and by about 0.3 e at most, in perchlorates, where our DFT code's match a calculation with all the electrons."}, "notes": ["Sites are numbered by element in the order of the structure's list, and are given only where an element's atoms differ by 0.05 e or more.", "A Bader charge is not an oxidation state: in a salt it's usually smaller, and in an alloy it also counts how the atoms share the space.", "Our own script averages the atoms' charges, and gives any maximum of the density on a bond between two like atoms of a non-metal or metalloid to those atoms.", "The remaining notes are on the crystal's structure and ground state.", "In a crystal of molecules, the gap in r²SCAN+rVV10 was typically 35 to 45% narrower than by G₀W₀ in our tests."], "values": {"mean_charges_e": {"Si": 2.93, "C": 0.15, "H": 0.05, "F": -0.67}, "charges_of_unlike_sites_e": {"C1": -0.83, "C2": 0.04, "C3": -0.55, "C4": 0.58, "C5": 0.63, "C6": 0.63, "C7": 0.56}, "mean_basin_volumes_Å3": {"Si": 4.7, "C": 9.8, "H": 6.8, "F": 15.4}}, "structure": {"cell": {"a": 10.156, "b": 17.791, "c": 7.226, "beta": 102.03}, "sites": [["Si", "4e", 0, 0.1912, 0.25], ["C", "8f", 0.0662, 0.2504, 0.4603], ["C", "8f", 0.0672, 0.0427, 0.2248], ["C", "8f", 0.1184, 0.1158, 0.2041], ["C", "8f", 0.1471, 0.0181, 0.6966], ["C", "8f", 0.1818, 0.4361, 0.8784], ["C", "8f", 0.229, 0.4924, 0.3534], ["C", "8f", 0.2404, 0.1247, 0.1531], ["H", "8f", 0.0148, 0.2851, 0.0077], ["H", "8f", 0.1078, 0.217, 0.5851], ["H", "8f", 0.1444, 0.2881, 0.4314], ["F", "8f", 0.0666, 0.4272, 0.936], ["F", "8f", 0.1127, 0.09, 0.7137], ["F", "8f", 0.1569, 0.4328, 0.3825], ["F", "8f", 0.2131, 0.3062, 0.8712]], "relaxed_in": "r²SCAN+rVV10", "starting_structure": "a measured one from the Crystallography Open Database"}, "ground_state": {"method": "r²SCAN+rVV10", "program": "our DFT code", "energy_above_hull_meV_per_atom": 508, "magnetic_order": "none"}, "notes_on_the_results": {"notes": ["The basins leave out 4% of the cell, where the density is under 0.001 electrons per bohr³.", "The remaining notes are on the crystal's structure and ground state.", "Its volume ends 6% smaller than in the measured structure from which it began. The calculation leaves out thermal and zero-point expansion."]}, "run_times": {"this_property": ["Our DFT code, r²SCAN+rVV10 single point with Bader charges (58 atoms, 75 k-points): 53 s on 16 vCPUs (Intel Xeon)."]}}